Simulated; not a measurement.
{"formula": "Cs2MnSnCl6", "space_group": "Fm-3m", "property": "band gap", "method": {"name": "HSE06, without phonons or spin–orbit coupling, but for the values that name the coupling", "program": "dft", "known_error": "We have no test on such magnets, and in our tests on 44 magnetic insulators of 3d metals HSE06 missed the measured gap by 0.7 eV on average."}, "notes": ["Whether the gap is direct is judged in the zone of the magnetic cell, which is twice as large as the crystal's primitive cell and folds its bands.", "Excitations within a partly filled d shell can absorb light far below this gap.", "That is with the moments along c, and is only an estimate, since a magnet's band edges may be other states in the two methods.", "The remaining notes are on the crystal's structure and ground state.", "r²SCAN+U+rVV10 can choose the wrong magnetic order, or give one to a crystal that really has none."], "values": {"band_gap_eV": 3.38, "gap_type": "indirect", "least_direct_gap_eV": 3.48, "band_gap_with_spin_orbit_eV": 3.34, "sizes_of_the_largest_moments_within_atomic_spheres_μB": {"Mn": 4.46}}, "structure": {"cell": {"a": 10.604}, "sites": [["Cs", "8c", 0.25, 0.25, 0.25], ["Mn", "4a", 0, 0, 0], ["Sn", "4b", 0.5, 0.5, 0.5], ["Cl", "24e", 0.2379, 0, 0]], "relaxed_in": "r²SCAN+U+rVV10 (U = 1.7 eV on Mn)", "starting_structure": "a calculated one from the Open Quantum Materials Database"}, "ground_state": {"method": "r²SCAN+U+rVV10", "program": "dft", "energy_above_hull_meV_per_atom": 15, "band_gap_eV": 2.85, "band_gap_with_spin_orbit_eV": 2.81, "magnetic_order": "antiferromagnetic"}, "notes_on_the_results": {"notes": ["The gap with spin–orbit coupling is HSE06's, less the 0.04 eV that the coupling takes from the gap in r²SCAN+U+rVV10 on this structure."]}, "run_times": {"this_property": ["HSE06 single point with band energies (20 atoms, 16 k-points, bands at 2 k-points, spin-polarised): 40 s on 16 vCPUs (Intel Xeon)."]}}